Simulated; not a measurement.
{"formula": "C7H6N2", "space_group": "P2_1", "property": "refractive index and optical absorption", "method": {"name": "r²SCAN+rVV10 by independent particles, moved to HSE06's gap, without excitons, local fields, phonons or spin–orbit coupling", "program": "dft", "known_error": "In our tests on three crystals of molecules or rare-gas atoms the refractive index was 6 to 9% too high, partly because their relaxed cells are denser than the measured ones."}, "notes": ["Local fields, which are strong in a molecule or a molecular ion, would lower the index most along its bonds, and can halve the birefringence.", "The onsets rest on HSE06's gap, which is too narrow in such crystals, and leave out excitons, which lower a real edge and so take back much of that error, or reverse it. In our two tests, that gap lay 0.3 and 0.4 eV above the measured edge of absorption.", "Coordinates of k are in the reciprocal axes of the conventional cell.", "The remaining notes are on the crystal's structure and ground state.", "In a crystal of molecules, the gap in r²SCAN+rVV10 was typically 35 to 45% narrower than by G₀W₀ in our tests."], "values": {"refractive_index_at_long_wavelengths": 1.86, "electronic_permittivity": 3.44, "refractive_index_at_589_nm": 1.92, "refractive_index_at_589_nm_by_polarisation": {"at 13° from a": 1.64, "along b": 1.93, "at 41° from c": 2.15}, "birefringence_at_long_wavelengths": 0.455, "birefringence_at_589_nm": 0.517, "abbe_number": 18, "onset_of_direct_absorption_at_1_per_μm_eV": 4.39, "onset_above_band_gap_eV": 0.17, "onset_of_direct_absorption_at_10_per_μm_eV": 4.39, "direct_absorption_at_589_nm_per_μm": 0, "efficiency_of_an_ideal_solar_cell_0.5_μm_thick_by_direct_absorption_percent": 0.0}, "structure": {"cell": {"a": 7.303, "b": 5.675, "c": 7.521, "beta": 118.13}, "sites": [["C", "2a", 0.0145, 0, 0.2632], ["C", "2a", 0.0512, 0.781, 0.1966], ["C", "2a", 0.1289, 0.0737, 0.4605], ["C", "2a", 0.2047, 0.6305, 0.3266], ["C", "2a", 0.279, 0.9175, 0.5934], ["C", "2a", 0.32, 0.6981, 0.5295], ["C", "2a", 0.4729, 0.5929, 0.7093], ["H", "2a", 0.0458, 0.23, 0.9589], ["H", "2a", 0.1088, 0.6121, 0.8433], ["H", "2a", 0.1004, 0.2412, 0.5116], ["H", "2a", 0.2329, 0.4626, 0.2751], ["H", "2a", 0.4131, 0.0579, 0.8964], ["H", "2a", 0.451, 0.9241, 0.2696], ["N", "2a", 0.4025, 0.9286, 0.7961], ["N", "2a", 0.4809, 0.2317, 0.1335]], "relaxed_in": "r²SCAN+rVV10", "starting_structure": "a measured one from the Crystallography Open Database"}, "ground_state": {"method": "r²SCAN+rVV10", "program": "dft", "energy_above_hull_meV_per_atom": 216, "magnetic_order": "none"}, "notes_on_the_results": {"notes": ["Every transition is moved up by 0.75 eV, which makes the least direct gap 4.39 eV, as in HSE06. The band gap in HSE06 is 4.23 eV, and without phonons nothing is absorbed between the two.", "The transition across r²SCAN+rVV10's least direct gap, at a point near k = (0.5, 0.31, −0.5), is weak: its Kane energy 2|p|²/m is 0.63 eV, as a mean over polarisations. The first transition at that point whose mean Kane energy is 1 eV or more lies 0.77 eV higher. But absorption is strong just above that gap, so the transition across the least direct gap doesn't describe the edge.", "Up to 11 eV, the mean ε₂, smoothed by 0.1 eV, has 6 peaks, of which the lowest in energy and the most prominent are 4.2 at 4.5 eV, 8.8 at 5.3 eV, 4.6 at 5.8 eV and 2.3 at 8.2 eV."]}, "run_times": {"this_property": ["HSE06 single point with band energies (30 atoms, 24 k-points, bands at 7 k-points): 14 s on 16 vCPUs (AMD EPYC).", "r²SCAN+rVV10 single point with independent-particle optics (30 atoms, 64 k-points, 114 bands, k·p interpolation between the k-points): 22 s on 16 vCPUs (AMD EPYC).", "r²SCAN+rVV10 single point with independent-particle optics (30 atoms, 64 k-points, 1 k-point for the optics, 45 empty bands): 15 s on 16 vCPUs (AMD EPYC).", "Together these used 14 vCPU-minutes."]}}